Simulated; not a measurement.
{"formula": "UNi4Zn", "space_group": "F-43m", "property": "orbital make-up of the electronic states", "method": {"name": "r²SCAN, with Löwdin's projections of the states", "program": "our DFT code", "known_error": "In our tests on 61 crystals, our DFT code and VASP agreed within 0.05 eV on a centre and 1 point on a share nine times in ten, but another choice of orbitals often changes a share by 10 to 60% of itself, and typically moves a centre by 0.1 eV, or by 0.3 for an early metal's d and 0.7 for a metal's p."}, "notes": ["Our DFT code projects the states on free atoms' orbitals, made orthogonal by Löwdin's method, and our own script averages over energy, so counts and shares are approximate.", "A shell's centre is the mean energy of the middle 80% of its filled states, over all its element's atoms, and its marks are the means around their 10% and 90% points. Its count includes its share of the bonds, so a formally empty shell has one too.", "In our tests against measurement (in arXiv:1505.05245 and arXiv:2007.11150), r²SCAN put the d states of Zn and Cd 1.6 to 3.2 eV too high.", "Energies are from the Fermi level, and states are counted down to −12 eV, or −17 for U 6d and Zn 3d. A shell may have gaps between its marks, so its centre is a mean and needn't be a level. Weight in a distant band can pull a mark far out, and the centre too.", "In reality the 5f states of U are much changed by spin–orbit coupling and by correlation, which are left out, so their figures are only a rough guide.", "Densities of states are of both spins, and are converged to about 5%, except beside narrow peaks and in dips. Those at the Fermi level are averaged over about 0.1 eV, so beside a steep edge they take in its tail.", "The rest of the states lies in shells that aren't named, such as most elements' outer s, or in no orbital, as between the atoms. Most metals' empty p shells aren't projected on, so their neighbours' counts and shares take in part of that weight.", "The d shell of U is wide enough to take in part of the neighbours' states, so its weight in the filled states and at the Fermi level can be too high.", "The remaining notes are on the crystal's structure and ground state.", "A partly filled 5f shell has several states in r²SCAN, and a calculation can end in one that is up to 0.1 eV per atom above the lowest, with another gap and another ranking of the magnetic orders. In our tests, r²SCAN's volumes for metals with moments on uranium ran from 4% too small to 7% too large.", "DFT can miss strong correlation in the 5f bands of uranium, so the real states at the Fermi level may be quite different.", "r²SCAN can give a metal moments that are too large, or that the real one lacks, and can choose the wrong order."], "caution": "The crystal's structure or ground state is in some doubt; see the notes after the results.", "values": {"filled_shells": {"U 6d": {"electrons_per_atom": 3.7, "centre_eV": -3.4, "lower_mark_eV": -6.0, "upper_mark_eV": -1.2}, "U 5f": {"electrons_per_atom": 3.0, "centre_eV": -1.07, "lower_mark_eV": -3.1, "upper_mark_eV": -0.1}, "Ni 3d": {"electrons_per_atom": 8.8, "centre_eV": -2.15, "lower_mark_eV": -3.7, "upper_mark_eV": -0.9}, "Zn 3d": {"electrons_per_atom": 9.9, "centre_eV": -7.53, "lower_mark_eV": -7.6, "upper_mark_eV": -7.4}}, "states_at_the_fermi_level_per_eV_per_atom": 1.06, "mean_states_per_eV_per_atom_in_ranges_from_the_fermi_level": {"−1.5 to 0 eV": 1.66, "−0.3 to 0 eV": 1.08, "0 to 0.3 eV": 0.92, "0 to 1.5 eV": 1.25}, "shares_at_the_fermi_level_percent": {"Ni 3d": 51, "U 5f": 41, "U 6d": 3, "the rest": 4}, "states_at_the_fermi_level_per_eV_per_atom_of_its_element": {"U 6d": 0.21, "U 5f": 2.62, "Ni 3d": 0.81, "Zn 3d": 0.006}}, "structure": {"cell": {"a": 6.833}, "sites": [["U", "4a", 0, 0, 0], ["Ni", "16e", 0.6238, 0.6238, 0.6238], ["Zn", "4c", 0.25, 0.25, 0.25]], "relaxed_in": "r²SCAN", "starting_structure": "a calculated one from the Materials Project"}, "ground_state": {"method": "r²SCAN", "program": "our DFT code", "energy_above_hull_meV_per_atom": 0, "magnetic_order": "antiferromagnetic"}, "notes_on_the_results": {"notes": ["Within 1.5 eV of the Fermi level the density of states, per eV and atom and averaged over about 0.1 eV, is highest (3.39) at −1.35 eV. It stays above half of that from −2.12 to −0.93 eV, which reaches beyond those 1.5 eV. Within 1.5 eV of the Fermi level it is lowest (0.63) at +0.35 eV.", "The remaining notes are on the crystal's structure and ground state.", "The ground state's moments on uranium are the spins alone, without the orbital moments that spin–orbit coupling brings. The real moments on uranium, and their order, may be quite different, and in many such metals they vanish.", "In its magnetic order, a distortion strains the crystal by up to 0.4% and shifts atoms by up to 0.02 Å, which is averaged out in the structure that is given."]}, "run_times": {"this_property": ["Our DFT code, r²SCAN single point with density of states (12 atoms, 9×9×9 k-mesh, 16×16×16 k-mesh for the density of states, spin-polarised): 2.4 min on 16 vCPUs (AMD EPYC)."]}}